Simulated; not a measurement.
{"step": "C2H2* → 2 CH*", "face": "Rh(100)", "about": "Part of a network of reactions for the thermal atomic layer deposition of Rh on itself. The slab was cut from the crystal at rev-vdW-DF2's lattice (a = 3.811 Å), and is 7.6 Å thick, with its lowest 60% of atoms held. In rev-vdW-DF2 its surface energy is 14% above that of the lowest face that was tried, (111). In rev-vdW-DF2's tests of this slab with Cl, CO and an adatom, a finer k-mesh than the energies' moved an energy of adsorption by up to 0.01 eV (0.6%), a wider cell (where the site was the same) by 0.007 eV (0.4%), and more held layers by 0.02 eV (1.1%), where the percentages are of those energies' mean size.", "method": "Plane-wave PAW DFT in our DFT code. rev-vdW-DF2 made the structures and vibrations, from starts that learned potentials proposed, and r²SCAN+rVV10, optB88-vdW and RPBE are single points on those structures. optB88-vdW is close kin to rev-vdW-DF2, so their agreement shows little, and RPBE has no dispersion, so it binds large fragments too weakly. A star marks what is adsorbed. Each fragment is alone in its cell on a clean face, where a film that grows is crowded and rough. Energies are electronic, with no zero-point energy unless they say so. The slab is Rh80, with its lowest 48 atoms held, in a cell of 1.16 nm² by 22.5 Å, with a dipole correction. Its k-mesh is 2×2 shifted for structures and 3×3 for energies, which are extrapolated from a Gaussian smearing of 0.2 eV. Each energy had a search for lower electronic states. rev-vdW-DF2's also tested for a magnet, and the other methods have spin only where it found one. Wavenumbers are with the slab held still, so by the reduced mass the stretch of a bond to one of its atoms is too low, by up to about half where that atom is much the lighter. Reactants and products are each at their lowest found, and apart, from runs that aren't among those timed here. Free molecules and solids were relaxed in rev-vdW-DF2 too, in cells and meshes of their own, and each method has one cutoff for them and the slab. Atoms count as bonded within 1.22 times the sum of their covalent radii plus 0.1 Å, and hollows of different stacking aren't told apart.", "search": "The learned potential PET-MAD began 18 scans and 40 guesses with the bonds half made, and refined the lowest, which it also tried at 24 other places. Another learned potential climbed from 32 copies of the lowest tops. DFT tried 1 of the lowest paths, and a lower one may exist. Moves between sites and conformers are taken to be faster than the step. One calculator jumped between all these structures, which is the likely cause of any warning on its trajectory's energy.", "known_errors": ["Against 15 barriers of small molecules on Ru, Rh, Ir and NiAl, derived from measurements (three are those of functionals that match molecular beams, one of them RPBE), the mean absolute error was 0.41 eV (46% of the mean size) in rev-vdW-DF2, 0.50 (55%) in r²SCAN+rVV10, 0.35 (39%) in optB88-vdW and 0.16 (18%) in RPBE. On average rev-vdW-DF2 put the 7 from the gas 0.56 eV (77%) too low, the 5 splittings on the surface 0.29 eV (31%) too low and the 3 recombinations 0.28 eV (22%) too high. In rev-vdW-DF2, 29 differences between them of over 0.2 eV (0.87 on average) were 58% off, and 86% had the right sign. So rev-vdW-DF2 missed our pass mark (0.2 eV and 25%, with differences under 50% off and 85% right in sign). RPBE met it. Trends between faces are barely tested. No measured case had a halogen, a precursor or a large ligand, or was on Mo or a silicide.", "A random 162 steps were searched again on PET-MAD alone, about three times as hard and from another seed. In rev-vdW-DF2 its top was over 0.1 eV lower (about 14% of a typical barrier) in 24, and that much higher in 11. Only 10 of the lower ones were converged saddles that lead to the products, and those were at most 0.5 eV lower.", "As a test of the program alone, VASP made r²SCAN+rVV10 single points on the same structures for 1099 steps of smaller fragments without spin. Its barriers differed from our DFT code's by a mean 0.004 eV (0.6% of their mean size), and by at most 0.03."], "outcome": "The top is a saddle that was converged on DFT's forces, with a negative curvature along its mode. DFT relaxations from its two sides gave the structures before and after it. Those could stop at 0.05 eV/Å, so either may be a shelf and no true minimum.", "top_above_the_reactants_eV": {"rev-vdW-DF2": 1.21, "r²SCAN+rVV10": 1.19, "optB88-vdW": 1.3, "RPBE": 1.25, "range": "0.11 eV, 9% of their mean size (0.11 eV without RPBE)"}, "top_above_the_free_molecule_eV": {"rev-vdW-DF2": -2.13, "r²SCAN+rVV10": -2.47, "optB88-vdW": -1.9, "RPBE": -1.31, "range": "1.16 eV, 59% of their mean size (0.57 eV without RPBE)", "signs": "agree"}, "reaction_energy_eV": {"rev-vdW-DF2": -0.55, "r²SCAN+rVV10": -0.67, "optB88-vdW": -0.41, "RPBE": -0.48, "range": "0.26 eV, 49% of their mean size (0.26 eV without RPBE)", "signs": "agree"}, "rates": {"about": "By transition-state theory, at kT/h over the highest in free energy of the top and the two sides, with no tunnelling, diffusion or count of equivalent paths. Where two fragments meet, a constant is per site, and is to be multiplied by both coverages. The adsorbate's atoms vibrate harmonically on a rigid slab, with imaginary modes and those under 50 cm⁻¹ raised to that, which understates the entropy of what is loosely bound.", "°C": [200, 300, 400], "forward": {"rev-vdW-DF2_zero_point_change_to_the_top_eV": -0.07, "rev-vdW-DF2_prefactor_over_the_top_at_300_°C_per_s": "7.9e+12", "log10_rate_constant_per_s": {"rev-vdW-DF2": [0.7, 2.9, 4.4], "r²SCAN+rVV10": [1.0, 3.1, 4.6], "optB88-vdW": [-0.3, 2.1, 3.7], "RPBE": [0.3, 2.5, 4.1], "range": [1.3, 1.0, 0.9], "range_without_RPBE": [1.3, 1.0, 0.9]}}, "backward": {"rev-vdW-DF2_zero_point_change_to_the_top_eV": 0.02, "rev-vdW-DF2_prefactor_over_the_top_at_300_°C_per_s": "7.0e+12", "log10_rate_constant_per_s": {"rev-vdW-DF2": [-6.1, -2.8, -0.4], "r²SCAN+rVV10": [-7.1, -3.6, -1.2], "optB88-vdW": [-5.6, -2.4, -0.1], "RPBE": [-5.7, -2.5, -0.2], "range": [1.5, 1.2, 1.1], "range_without_RPBE": [1.5, 1.2, 1.1]}}, "from_the_gas": {"about": "Of an ideal gas that is trapped at every collision, and then either leaves or takes this step, on 15 sites a nm².", "collisions_per_site_and_s_at_10_Pa": [16000.0, 14000.0, 13000.0], "log10_chance_per_collision": {"rev-vdW-DF2": [0.0, 0.0, 0.0], "r²SCAN+rVV10": [0.0, 0.0, 0.0], "optB88-vdW": [0.0, 0.0, 0.0], "RPBE": [0.0, 0.0, 0.0], "range": [0.0, 0.0, 0.0], "range_without_RPBE": [0.0, 0.0, 0.0]}}}, "in_rev-vdW-DF2": {"apart": {"C2H2*": "C to 2 Rh (×2)", "CH*": "C to 4 Rh"}, "along_the_path": {"before": {"eV_against_the_top_on_the_structures_mesh": -1.15, "parting_C1–C3_Å": 1.42, "bonded": "C to 2 Rh (×2)"}, "top": {"eV_against_the_top_on_the_structures_mesh": 0.0, "parting_C1–C3_Å": 1.89, "bonded": "C to 2 Rh; C to 4 Rh"}, "after": {"eV_against_the_top_on_the_structures_mesh": -1.56, "parting_C1–C3_Å": 2.89, "bonded": "C to 4 Rh (×2)"}}, "at_the_top": {"bonds_to_the_slab_Å": {"C1–Rh(s)": [1.92, 1.92], "C3–Rh(s)": [2.12, 2.12, 2.21, 2.21]}, "own_bonds_Å": {"C1–H2": 1.1, "C1–C3": 1.89, "C3–H4": 1.11}, "bader_charge_e": -0.51, "bader_charges_e": {"C1": -0.28, "H2": 0.1, "C3": -0.42, "H4": 0.08}, "work_function_eV": {"clean": 5.37, "with_it": 5.04}, "d_band_centre_of_the_bonded_atoms_when_clean_eV": -1.69, "largest_move_of_a_slab_atom_Å": 0.14, "wavenumbers_cm-1": "399i 251 336 408 523 595 739 753 779 911 2925 3005", "structure_Å": "C1 0.00 0.00 1.35; H2 -0.28 0.00 2.42; C3 1.87 0.00 1.10; H4 2.07 0.00 2.18; Rh(s) 0.46 -1.40 0.13; Rh(s) 0.46 1.40 0.13; Rh(s) 3.14 -1.34 0.06; Rh(s) 3.14 1.33 0.06"}}, "notes": ["No barrier was sought between the gas and its adsorbed state."], "run_times": ["a search for a fragment's poses with the learned potential PET-MAD (84 atoms): 251 s on 16 vCPUs (Intel Xeon).", "a search for a step's saddles with the learned potential PET-MAD (84 atoms): 964 s on 16 vCPUs (AMD EPYC).", "rev-vdW-DF2 search for a saddle and its ends in our DFT code, with the learned potential PET-MAD choosing the steps (84 atoms): 822 s on 16 vCPUs (Intel Xeon).", "rev-vdW-DF2 relaxation of a slab in our DFT code (80 atoms): 67 s on 16 vCPUs (Intel Xeon).", "rev-vdW-DF2 single point on a slab in our DFT code, with a search for lower electronic states, 3 runs (80 to 84 atoms): 26 to 531 s each on 16 vCPUs (AMD EPYC).", "r²SCAN+rVV10 single point on a slab in our DFT code, with a search for lower electronic states, 2 runs (80 to 84 atoms): 309 to 355 s each on 16 vCPUs (Intel Xeon).", "optB88-vdW single point on a slab in our DFT code, with a search for lower electronic states, 2 runs (80 to 84 atoms): 98 to 126 s each on 16 vCPUs (Intel Xeon).", "RPBE single point on a slab in our DFT code, with a search for lower electronic states, 2 runs (80 to 84 atoms): 41 to 83 s each on 16 vCPUs (Intel Xeon).", "searches for saddles and their ends with a learned potential, and not DFT (84 atoms): 6 s on one shared H100.", "rev-vdW-DF2 force constants of an adsorbate by finite differences in our DFT code (84 atoms): 699 s on 16 vCPUs (Intel Xeon)."]}